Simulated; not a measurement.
{"formula": "BaScCr2O8", "space_group": "P-3m1", "property": "Bader charges", "method": {"name": "r²SCAN+U (U = 1 eV on Cr), with Bader's analysis of the density", "program": "our DFT code", "known_error": "In our tests on over 100 crystals, our DFT code's and VASP's mean charges of an element differed by 0.01 e in the median, and by about 0.3 e at most, in perchlorates, where our DFT code's match a calculation with all the electrons."}, "notes": ["Sites are numbered by element in the order of the structure's list, and are given only where an element's atoms differ by 0.05 e or more.", "A Bader charge is not an oxidation state: in a salt it's usually smaller, and in an alloy it also counts how the atoms share the space.", "Our own script averages the atoms' charges, and gives any maximum of the density on a bond between two like atoms of a non-metal or metalloid to those atoms.", "Electrons between the atoms, as in an electride, count as an atom's unless the density has a maximum there.", "The remaining notes are on the crystal's structure and ground state.", "r²SCAN+U can choose the wrong magnetic order, or give one to a crystal that really has none."], "caution": "The crystal's structure or ground state is in some doubt; see the notes after the results.", "structure": {"cell": {"a": 5.515, "c": 7.306}, "sites": [["Ba", "1a", 0, 0, 0], ["Sc", "1b", 0, 0, 0.5], ["Cr", "2d", "1/3", "2/3", 0.2452], ["O", "2d", "1/3", "2/3", 0.0222], ["O", "6i", 0.1674, 0.8326, 0.3179]], "relaxed_in": "r²SCAN+U (U = 1 eV on Cr)", "starting_structure": "a calculated one from the Alexandria database"}, "values": {"mean_charges_e": {"Ba": 1.69, "Sc": 2.16, "Cr": 2.17, "O": -1.02}, "charges_of_unlike_sites_e": {"O1": -0.92, "O2": -1.06}, "mean_basin_volumes_Å3": {"Ba": 24.4, "Sc": 8.5, "Cr": 7.5, "O": 17.2}}, "ground_state": {"method": "r²SCAN+U", "program": "our DFT code", "energy_above_hull_meV_per_atom": 70, "magnetic_order": "ferromagnetic", "kind_of_order_is_decided_in_this_method": false}, "notes_on_the_results": {"notes": ["The basins leave out 4% of the cell, where the density is under 0.001 electrons per bohr³.", "The remaining notes are on the crystal's structure and ground state.", "The magnetic order is undecided, since the lowest states are too close to rank with confidence.", "In its magnetic order, a distortion shifts atoms by up to 0.04 Å, which is averaged out in the structure that is given.", "The ground state's Fermi level lies about 0.3 eV above a gap of about 2.1 eV, with 1 electron between them for every 12 atoms.", "The crystal comes out as a metal with its U, which suits insulators: a U favours moments, and an order of charges or orbitals that would open a gap can be missed."]}, "run_times": {"this_property": ["Our DFT code, r²SCAN+U single point with Bader charges (12 atoms, 486 k-points, spin-polarised): 73 s on 16 vCPUs (AMD EPYC)."]}}